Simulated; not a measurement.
{"formula": "KNiF3", "space_group": "Pm-3m", "property": "relaxed structure and ground state", "method": {"name": "BLYP", "program": "dft", "in_general": "The crystal is relaxed with density functional theory in a plane-wave PAW code, using BLYP, a GGA functional, with spin. DFT starts from a learned potential's guess (PET-MAD or PET-OMat) where that lies near the starting structure, and from the starting structure too where the guess goes far. A few collinear magnetic orders are tried wherever a moment survives, and the relaxation keeps the starting symmetry unless such an order lowers it. All this is at 0 K, for perfectly ordered crystals, without zero-point energy, spin–orbit coupling, a Hubbard U or long-range dispersion forces."}, "structure": {"cell": {"a": 4.098}, "sites": [["K", "1a", 0, 0, 0], ["Ni", "1b", 0.5, 0.5, 0.5], ["F", "3c", 0, 0.5, 0.5]], "relaxed_in": "BLYP", "starting_structure": "a measured one from the Crystallography Open Database", "before_relaxation": {"space_group": "Pm-3m", "cell": {"a": 4}, "sites": [["K", "1a", 0, 0, 0], ["Ni", "1b", 0.5, 0.5, 0.5], ["F", "3c", 0, 0.5, 0.5]]}}, "values": {"volume_Å3_per_atom": 13.77, "density_g_per_cm3": 3.73, "formation_energy_eV_per_atom": -2.333, "band_gap_eV": 1.57, "least_direct_gap_eV": 1.58, "magnetic_order": "antiferromagnetic", "net_spin_moment_μB_per_formula_unit": 0.0, "largest_atomic_spin_moment_μB": 1.56}, "measured": ["Measured at an unlisted temperature: a = 4.000 Å (Wyckoff, The Structure of Crystals, second edition, 1931; COD 5910032). Cells that old were often given in kX units, and so may be 0.2% too short. The relaxed volume is 7.5% larger."], "notes_on_the_results": {"notes": ["Relaxed KNiF₃: space group Pm-3m, 5 atoms in the primitive cell, 13.77 Å³ per atom, 3.73 g/cm³", "Neighbours: K has 12 F at 2.90 Å [KF₁₂ cuboctahedron]. Ni has 6 F at 2.05 Å [NiF₆ octahedron]. F has 2 Ni at 2.05 Å (180° apart) and 4 K at 2.90 Å. The shortest K–Ni distance is 3.55 Å.", "Formation energy: −2.333 eV per atom, from bcc K (space group Im-3m), ferromagnetic fcc Ni (space group Fm-3m) and F₂ molecules.", "Magnetism: antiferromagnetic, with no net moment. Spins are opposed in all of the Ni–Ni pairs at 4.10 Å and in none at 5.80 Å. The spins form alternating (111) layers, 2.4 Å apart. The pairs that F bridges at over 140° are Ni–F–Ni at 4.10 Å (180°), all opposed. The moments within atomic spheres, whose radii are about 0.4 of each atom's shortest bond and so grow with it, are Ni ±1.56 μB.", "This is the lowest state found from five collinear starts. On the structure relaxed from parallel spins, rougher runs with fewer k-points give the states these energies in meV per Ni, by the share of Ni–Ni pairs that are opposed: this order (all at 4.12 Å), −175; 2/3 at 4.12 Å, −122; 1/3 at 4.12 Å, −64; parallel, 0. With each relaxed and with the full k-points, this state lies 178 meV per Ni below parallel spins. The list leaves out the state without moments, which lies at +492.", "Band gap (BLYP): 1.57 eV, indirect. The least direct gap is 1.58 eV. That is in the zone of the magnetic cell, which is twice as large as the crystal's primitive cell and folds its bands."]}, "run_times": {"this_calculation": ["BLYP single point, 9 runs: from 3 s (5 atoms, 256 k-points, light settings) to 7 s (5 atoms, 9×9×9 k-mesh, spin-polarised) on 4 vCPUs, summing to 42 s.", "BLYP relaxation, 2 runs (spin-polarised, 5 steps): 5 s (5 atoms, 7×7×7 k-mesh) and 7 s (10 atoms, 4×4×4 k-mesh) on 4 vCPUs (AMD EPYC).", "BLYP single point with band energies, 2 runs (10 atoms, 7×7×7 k-mesh, spin-polarised): 5 s (bands at 12 k-points) and 7 s (bands at 33 k-points) on 4 vCPUs (AMD EPYC).", "Together these used 4.4 vCPU-minutes."]}}